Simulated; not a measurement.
{"formula": "Zn2VO(PO4)2", "space_group": "I4cm", "property": "piezoelectric response", "method": {"name": "r²SCAN+U (U = 1 eV on V), from the Berry phases and stresses of strained cells, the Born charges and the vibrations at Γ, at 0 K, with those charges from Berry phases, and with the electronic permittivity in HSE06, in its magnetic order", "program": "dft", "known_error": "In our tests of r²SCAN on three crystals like wurtzite, d₃₃ was 2 to 20% from the measured one, and a soft crystal's coefficients, or those whose electrons' and atoms' parts largely cancel, can be much further off; none of those tests was on a magnet."}, "notes": ["Perturbation theory here doesn't take r²SCAN with spin, so the electronic permittivity, on which k² and g rest in part, is HSE06's. In our tests HSE06's electronic permittivity was 5% below the measured one in MnO, and 7 to 25% below PBEsol+U's in four oxides.", "The coefficients are the independent ones of one domain, in Voigt's notation, with x along a and y in the plane of a and b. e is for a held strain, and d for a free crystal.", "The remaining notes are on the crystal's structure and ground state.", "r²SCAN+U can choose the wrong magnetic order, or give one to a crystal that really has none.", "A U can give moments to a compound with one d electron that really has none, as it does the metal SrVO₃, and VO₂, whose ions really pair."], "caution": "Some of these results are doubtful; see the notes after them.", "values": {"largest_longitudinal_e_C_per_m2": 0.43, "largest_longitudinal_d_pC_per_N": null, "largest_shear_d_pC_per_N": null, "size_of_hydrostatic_d_pC_per_N": 1.3, "largest_longitudinal_g_mV_m_per_N": 244, "largest_thickness_coupling_k2_percent": 2.5, "largest_shear_thickness_coupling_k2_percent": null, "largest_clamped_film_e31f_C_per_m2": 1.0, "largest_harvesting_figure_GPa": 13.1, "e_C_per_m2": {"e15": 0.61, "e31": 0.0, "e33": -0.2}, "d_pC_per_N": null, "elastic_constants_GPa": {"C11": 140, "C12": 76.5, "C13": 46.5, "C33": 110, "C44": 11.8, "C66": 68.3}}, "structure": {"cell": {"a": 8.91, "c": 9.07}, "sites": [["Zn", "8c", 0.1182, 0.6182, 0], ["V", "4a", 0, 0, 0.164], ["P", "8c", 0.1937, 0.6937, 0.6448], ["O", "4a", 0, 0, 0.3382], ["O", "8c", 0.105, 0.605, 0.5275], ["O", "8c", 0.1493, 0.6493, 0.797], ["O", "16d", 0.1354, 0.173, 0.6121]], "relaxed_in": "r²SCAN+U (U = 1 eV on V)", "starting_structure": "a measured one from the Crystallography Open Database"}, "ground_state": {"method": "r²SCAN+U", "program": "dft", "energy_above_hull_meV_per_atom": 5, "magnetic_order": "antiferromagnetic"}, "notes_on_the_results": {"notes": ["Strain coefficients, for a free crystal, as calculated but too unsure to count: d₁₅ = 51.7, d₃₁ = 0.5 and d₃₃ = −2.3 pC/N.", "The longitudinal e is largest in size along any direction 58° from c, at +0.43 C/m². Of that, +0.11 comes from the electrons with the atoms held, and +0.32 from the atoms' shifts, to which the vibration at 55 cm⁻¹ (79% O and 18% Zn, by kinetic energy) gives +0.23.", "A plate's most nearly longitudinal thickness vibration has a coupling k² of up to 2.5%, with the plate's normal along (x, y, z) = (0.76, 0.00, 0.65). Along it, the static permittivity with the cell held is 6.7, and the stiffness against stretching is 101 GPa. A shear thickness vibration's k² is too unsure to count as a result, since a small error in the forces would change it by more than a quarter.", "In a film that its substrate holds in the plane, the transverse coefficient e₃₁,f, which is the charge on its faces for a stretch in the plane, is up to 1.00 C/m² in size, with the film's normal along (x, y, z) = (0.66, 0.66, 0.37). With that normal, e₃₁,f is −1.00 C/m² for a stretch along (x, y, z) = (−0.26, −0.26, 0.93), against −0.31 for one across that. Of the −1.00, −0.16 comes from the electrons with the atoms held, and −0.84 from the atoms' shifts, to which the vibration at 55 cm⁻¹ (79% O and 18% Zn, by kinetic energy) gives −0.47. The harvesting figure e₃₁,f²/ε is up to 13.1 GPa, with the normal along (x, y, z) = (0.63, 0.63, 0.45), where e₃₁,f is 0.98 C/m² in size and the film's relative permittivity is 8.3.", "The strain coefficients d are too unsure to count one by one, since together they would change by more than a quarter with C₁₁, C₂₂, … C₆₆ each 1 GPa stiffer and the vibrations stiffer by their likely error. Most of that change comes from the vibrations, the lowest of which is at 47 cm⁻¹. So stiffened, the largest longitudinal d would be 14.1 pC/N and the largest shear coefficient would be 37.2 pC/N. A plate's largest voltage coefficient g is less sensitive, and is 244 mV m/N in size, with the field along any direction 48° from c. The hydrostatic coefficient, which is the polarisation that an equal pressure on all sides gives, is less sensitive, and is 1.3 pC/N in size. For a field along the polar axis, in whichever sense gives the larger result, the least of the three principal strain coefficients is −0.5 pC/N. That is no further from zero than its error of 0.8 pC/N, so its sign isn't settled.", "Those oversensitive figures came out as follows: the shear k² 29.9%, the largest longitudinal d 19.7 pC/N and the largest shear coefficient 51.7 pC/N.", "For comparison, the crystal was relaxed again and calculated wholly in PBEsol, with a U of 2.4 eV on V. Its volume there is 0.4% larger. That gives a largest longitudinal e of 0.44 C/m² and d of 19.8 pC/N, though a small error in the forces would change that d by more than a quarter. That relaxation, and any run in PBEsol with phonons or Berry phases, count in this record's times, but not in its values."]}, "run_times": {"this_property": ["r²SCAN+U finite-difference Γ-point phonons with their ground state (28 atoms, 3×3×3 k-mesh, spin-polarised): 19 min on 16 vCPUs (AMD EPYC).", "r²SCAN+U single point with Berry-phase polarisation, 5 runs (28 atoms, 3×3×3 k-mesh, spin-polarised): 2.3 to 2.4 min each on 4 vCPUs (AMD EPYC), summing to 12 min.", "r²SCAN+U single point with Berry-phase polarisation, 29 runs (28 atoms, spin-polarised): from 70 s to 2.6 min (both of those: 4×4×4 k-mesh) on 16 vCPUs (AMD EPYC), summing to 44 min.", "HSE06 single point (28 atoms, 2×2×2 k-mesh, spin-polarised): 2.0 min on 16 vCPUs (AMD EPYC).", "HSE06 DFPT permittivity and Born charges with their ground state (28 atoms, 2×2×2 k-mesh, spin-polarised): 7.9 min on 32 vCPUs (AMD EPYC).", "PBEsol+U single point, 2 runs (28 atoms, 3×3×3 k-mesh, spin-polarised): 20 to 22 s each on 4 vCPUs (AMD EPYC).", "PBEsol+U single point (28 atoms, 5×5×5 k-mesh, spin-polarised): 23 s on 16 vCPUs (AMD EPYC).", "PBEsol+U search for the lowest filling of the orbitals (28 atoms, 2×2×2 k-mesh, spin-polarised, light settings): 8 s on 4 vCPUs (AMD EPYC).", "PBEsol+U relaxation (28 atoms, 3×3×3 k-mesh, spin-polarised, 5 steps): 13 s on 16 vCPUs (AMD EPYC).", "PBEsol+U single point with band energies, 2 runs (28 atoms, 5×5×5 k-mesh, spin-polarised): 33 s (bands at 46 k-points) and 39 s (bands at 43 k-points) on 16 vCPUs (AMD EPYC).", "PBEsol+U DFPT Γ-point phonons, permittivity and Born charges with their ground state (28 atoms, 3×3×3 k-mesh, spin-polarised): 19 min on 16 vCPUs (AMD EPYC).", "PBEsol+U single point with Berry-phase polarisation (28 atoms, 4×4×4 k-mesh, spin-polarised): 1.8 min on 4 vCPUs (AMD EPYC).", "PBEsol+U single point with Berry-phase polarisation, 4 runs (28 atoms, 4×4×4 k-mesh, spin-polarised): 88 s to 1.8 min each on 16 vCPUs (AMD EPYC), summing to 6.8 min.", "Together these used 30 vCPU-hours."]}}